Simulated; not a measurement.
{"material": "amorphous Al₅₉Si₂₃Y₁₈ oxide", "family": "silicate, aluminate and oxynitride glasses", "design": {"Al": 59, "Mg": 0, "Sr": 0, "La": 0, "Y": 18, "Sc": 0, "Ta": 0, "Ti": 0, "nitrogen": 0}, "nominal_atomic_percent": {"Al": 22.56, "Si": 8.79, "Y": 6.88, "O": 61.76}, "method": "A learned potential (a NEP fitted to r²SCAN) cooled 16 melts of about 401 atoms from 3466 K at 7 K/ps in LAMMPS. Anions were kept from pairing in the melts, and any percentage of N in the name is of the anions. The densities and neighbours are the potential's, at 300 K, over the 16 that stayed amorphous. The mean coordination counts the anions around a cation, which lie within 2.4 Å of Al, 2.1 Å of Si and 3 Å of Y. The neighbours are counted in the same way. The rest are means over small cells, which the potential quenched faster. r²SCAN in the DFT code relaxed the atoms without spin, in a cell whose volume the potential had set, and HSE06 was run on the result. A gap lies between a cell's highest filled and lowest empty levels at Γ, so tail and defect states count. The formation energy is from the elements' crystals and O₂ and N₂ molecules, with no correction. The quench is many orders of magnitude faster than any real melt's, and the glass has no hydrogen or pores, so a deposited film may be denser or lighter. This composition may crystallise or unmix when it is really melted.", "check_against_measurements": {"summary": "This method's density was compared with 56 measurements on bulk silicate, aluminate and oxynitride glasses, of which 23 were new after the potential's last refit. It was 4% low on average and 11% low at worst, in the only glass with Ta, and a change between two glasses was off by 3.7% (root mean square). Only one glass had Ti, and every one with nitrogen also had Mg, Sr, Sc, Y or La. The number density is the same quantity over the known mean mass, so it has the same errors. No deposited film was compared, and nor was any gap, formation energy or coordination number.", "properties": {"density": {"bar": "met", "least_change_taken_as_resolved": "8%"}, "number density": {"bar": "met", "least_change_taken_as_resolved": "8%"}}}, "density_g_per_cm3": {"mean": 3.226, "standard_error": 0.012}, "atoms_per_nm3": {"mean": 79.083, "standard_error": 0.3}, "mean_coordination": {"mean": 4.683, "standard_error": 0.012}, "formation_energy_ev_per_atom": {"mean": -3.199, "standard_error": 0.006}, "r2scan_gap_ev": {"mean": 4.457, "standard_error": 0.108}, "hse06_gap_ev": {"mean": 5.526, "standard_error": 0.119}, "each_glass_density_g_per_cm3": [3.26, 3.15, 3.23, 3.272, 3.25, 3.174, 3.151, 3.174, 3.259, 3.284, 3.221, 3.168, 3.3, 3.223, 3.242, 3.259], "neighbours": {"Al": {"O": {"number": 4.336, "distance_angstrom": 1.811}}, "Si": {"O": {"number": 4.02, "distance_angstrom": 1.635}}, "Y": {"O": {"number": 6.663, "distance_angstrom": 2.383}}}, "small_cells": {"asked": 6, "relaxed": 6, "with_hse06": 6, "whose_relaxation_ended_early": 0, "with_crystalline_order": 0}, "run_times": ["a learned potential's quench at 7 K/ps in LAMMPS, 4 melts to a run, 4 runs (400 atoms): 2,677 to 2,931 s each on 4 vCPUs (Intel Xeon).", "a learned potential's quench of 6 small cells in LAMMPS (81 atoms): 241 s on 4 vCPUs (AMD EPYC).", "r²SCAN relaxation, 6 runs (81 atoms): 24 to 74 s each on 16 vCPUs (AMD EPYC, Intel Xeon).", "r²SCAN single point, 6 runs (81 atoms): 6 to 12 s each on 16 vCPUs (AMD EPYC, Intel Xeon).", "HSE06 single point, 6 runs (81 atoms): 11 to 31 s each on 16 vCPUs (AMD EPYC, Intel Xeon)."]}